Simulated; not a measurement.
{"formula": "Ag14InGa", "space_group": "Amm2", "property": "electric field gradients and quadrupole couplings", "method": {"name": "r²SCAN", "program": "dft", "known_error": "In our tests on 74 crystals, 83 quadrupole couplings of various elements lay typically 10% from the measured ones, and within 25% four times in five, though small ones can be far off."}, "notes": ["Spin–orbit coupling is left out, which can move the gradients at and beside In. In our tests it moved some heavy elements' by next to nothing, and Bi's in Bi₂Se₃ by over half."], "caution": "Some of these results are doubtful; see the notes after them.", "structure": {"cell": {"a": 9.51, "b": 5.854, "c": 10.068}, "sites": [["Ag", "2a", 0, 0, 0], ["Ag", "2a", 0, 0, 0.5005], ["Ag", "4c", 0.2459, 0, 0.1674], ["Ag", "4c", 0.2506, 0, 0.6687], ["Ag", "4d", 0, 0.249, 0.7501], ["Ag", "4e", 0.5, 0.2487, 0.0841], ["Ag", "8f", 0.2483, 0.248, 0.9182], ["In", "2b", 0.5, 0, 0.3341], ["Ga", "2b", 0.5, 0, 0.8341]], "relaxed_in": "r²SCAN", "starting_structure": "a calculated one from the Alexandria database"}, "values": {"sites": null}, "ground_state": {"method": "r²SCAN", "program": "dft", "energy_above_hull_meV_per_atom": 18, "magnetic_order": "none"}, "notes_on_the_results": {"notes": ["The gradients are for atoms at rest. Vzz is the tensor's principal value of largest size, in 10²¹ V/m², and η its asymmetry. C_Q is the size of eQVzz/h, for ⁶⁹Ga, which has spin 3/2 and Q = +171 mb (Stone, IAEA, INDC(NDS)-0833, 2021). A site's number counts its element's sites in the structure's order. None is given as a value, since a gradient at Ga didn't settle.", "The gradient at Ga didn't settle, since its Vzz of about −0.78 changes by 0.37 on a coarser mesh of k-points.", "Vzz at other sites: Ag1 −0.64, Ag2 −0.33, Ag3 +0.48, Ag4 −0.45, Ag5 +0.37, Ag6 +1.23, Ag7 +0.96, In −2.74 (with η = 1.00, so of unsure sign). Vzz at Ag is unsure, since it changes much with the k-points.", "At another element's site that isn't called unsure, a coarser mesh of k-points may change the gradient by up to a quarter, or by 0.04 × 10²¹ V/m² where it is small."]}, "run_times": {"this_property": ["r²SCAN single point with electric field gradients, 2 runs (16 atoms): 47 s (336 k-points) and 90 s (847 k-points) on 16 vCPUs (Intel Xeon)."]}}